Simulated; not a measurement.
{"formula": "Ba2PoO4", "space_group": "I4/mmm", "property": "refractive index and optical absorption", "method": {"name": "r²SCAN by independent particles, moved to HSE06's gap, without excitons, local fields, phonons or spin–orbit coupling", "program": "our DFT code", "known_error": "In our test on PbTe, whose gap spin–orbit coupling nearly closes, this method falsely made it a solar cell of 28% efficiency."}, "notes": ["If p, d or f levels of Po form a band edge, spin–orbit coupling mixes them, which can shrink the spread between polarisations.", "The onsets share the error of HSE06's gap. We have no test against measurement on compounds of Po or At, and in our tests on 56 of Tl, Pb or Bi, HSE06 without spin–orbit coupling missed the measured gap by 0.5 eV on average, and was usually too wide.", "Coordinates of k are in the reciprocal axes of the conventional cell.", "The remaining notes are on the crystal's structure and ground state.", "Nearly all the compounds of Po from which the hull is built are copies of like elements' compounds, so a missing competing phase is likelier than usual.", "The ground state's two gaps alone don't show whether spin–orbit coupling has inverted the bands.", "Without spin–orbit coupling, the gap in r²SCAN of a compound of Pb, Bi or Po can be far wider than the real one, as it is in PbTe and Bi₂Te₃.", "With spin–orbit coupling a gap in r²SCAN is usually too narrow, unless the bands are inverted, so it needn't be nearer the real one than the gap without."], "caution": "Some of these results are doubtful; see the notes after them.", "structure": {"cell": {"a": 4.408, "c": 13.517}, "sites": [["Ba", "4e", 0, 0, 0.3527], ["Po", "2a", 0, 0, 0], ["O", "4c", 0, 0.5, 0], ["O", "4e", 0, 0, 0.1672]], "relaxed_in": "r²SCAN", "starting_structure": "a guess, made by putting other elements into another crystal's structure, with its cell estimated from like compounds, by learned potentials and a fit to DFT's volumes"}, "values": {"refractive_index_at_long_wavelengths": 2.54, "electronic_permittivity": 6.49, "refractive_index_at_589_nm": 2.31, "refractive_index_at_589_nm_by_polarisation": {"across c": 2.29, "along c": 2.36}, "birefringence_at_long_wavelengths": 0.426, "birefringence_at_589_nm": 0.075, "abbe_number": null, "onset_of_direct_absorption_at_1_per_μm_eV": 0.93, "onset_above_band_gap_eV": 0.01, "onset_of_direct_absorption_at_10_per_μm_eV": 2.43, "direct_absorption_at_589_nm_per_μm": 9.4, "efficiency_of_an_ideal_solar_cell_0.5_μm_thick_by_direct_absorption_percent": 30.0}, "ground_state": {"method": "r²SCAN", "program": "our DFT code", "energy_above_hull_meV_per_atom": 4, "magnetic_order": "none"}, "notes_on_the_results": {"notes": ["Spin–orbit coupling takes much of HSE06's gap, so this spectrum, which lacks it, may be far from the real one.", "Every transition is moved up by 0.35 eV, which makes the least direct gap 0.92 eV, as in HSE06. That is also its band gap.", "The transition across r²SCAN's least direct gap, at the zone-boundary point k = (0.5, 0.5, 0), is allowed: its Kane energy 2|p|²/m is 2.87 eV, as a mean over polarisations (4.3 across c and 0.00 along c).", "Some polarisation reaches 1 per μm at 0.92 eV, and at 2.58 eV all of them do, a spread of 1.66 eV. By axis, it is first reached at 0.92 eV across c and 2.58 eV along c.", "Up to 8 eV, the mean ε₂, smoothed by 0.1 eV, has peaks of 2.8 at 1.6 eV, 3.1 at 3.9 eV, 7.3 at 5.9 eV and 4.2 at 7.8 eV.", "Light of 589 nm lies above the direct gap, so the index there is the real part of a complex one, which we haven't tested and which can change fast with the wavelength. The mean index doesn't rise from 656 nm to 486, where it is 2.35 and 2.31, so it has no Abbe number.", "The mean indices, the absorption, its onsets and the efficiency are from n and k averaged over the three principal polarisations, whose permittivities are the eigenvalues of the complex tensor. The electronic permittivity is the mean of those eigenvalues in the static limit, and so needn't be the mean index squared. At 589 nm the three polarisations have indices of 2.29, 2.29 and 2.36, and coefficients 4πk/λ of 14, 14 and 0.21 per μm. Where the polarisations differ much, a real film or powder can be far from their mean, depending on its grains' size and orientation.", "Sunlight (AM1.5G) offers 52.0 mA/cm² above the band gap of 0.92 eV, of which a film 500 nm thick on a mirror, with no reflection at its front, absorbs 51.2. With only the radiative loss of a perfect absorber with that gap, a film's efficiency would be 30.0%.", "Spin–orbit coupling, which is left out, narrows the least direct gap by 0.73 eV, and may move the onsets by as much. The absorption at 589 nm could then be much stronger. A solar cell's efficiency could be far from this one.", "Spin–orbit coupling may invert these bands, which would make this spectrum's edge false.", "The remaining notes are on the crystal's structure and ground state.", "An estimate puts this formula's other structure higher. It rests on a stored DFT result in VASP's r²SCAN, shifted by a fit to the scale of our DFT code's r²SCAN. Only the shift depends on a structure that a learned potential relaxed."]}, "run_times": {"this_property": ["Our DFT code, HSE06 single point with band energies (7 atoms, 147 k-points, bands at 2 k-points): 29 s on 16 vCPUs (Intel Xeon).", "Our DFT code, r²SCAN single point with independent-particle optics, 2 runs (7 atoms, 243 k-points): 10 s (1 k-point for the optics, 21 empty bands) and 3.6 min (37 empty bands, k·p interpolation between the k-points) on 4 vCPUs (Intel Xeon).", "Together these used 23 vCPU-minutes."]}}